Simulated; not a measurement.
{"formula": "Rb5SiO4(OH)", "space_group": "C2/m", "property": "relaxed structure and formation energy", "method": {"name": "r²SCAN", "program": "dft", "known_error": "On oxides and halides in our tests, it missed measured formation enthalpies by 0.07 eV per atom and volumes by 1% on average. Its competing phases and elements may have used one too. Put on one zero, their energies agreed within 0.13 meV per atom in nine of ten, but about one magnetic run in fifty ended in another state."}, "notes": ["A learned potential took the relaxation's first steps, and DFT finished it. No distortion of lower symmetry was looked for, except any that an order of spins or orbitals brings, so the crystal may be unstable against one.", "The hull is built from a list of measured and predicted phases of these elements, in the same method. Most of those were relaxed by a learned potential and then loosely by DFT, which in a few left the potential's cell as it was.", "A label such as Rb1 counts that element's sites, in the structure's order.", "Our list of phases has no other structure of this formula, so none was compared.", "The gap in r²SCAN is typically 20 to 30% too narrow, by our tests."], "structure": {"cell": {"a": 7.381, "b": 10.773, "c": 11.957, "beta": 106.26}, "sites": [["Rb", "4g", 0, 0.1924, 0], ["Rb", "4i", 0.2311, 0, 0.4694], ["Rb", "4i", 0.2874, 0, 0.8969], ["Rb", "8j", 0.1526, 0.2598, 0.3017], ["H", "4h", 0, 0.2879, 0.5], ["Si", "4i", 0.3294, 0, 0.1957], ["O", "4h", 0, 0.1985, 0.5], ["O", "4i", 0.1084, 0, 0.2019], ["O", "4i", 0.4783, 0, 0.3276], ["O", "8j", 0.1303, 0.3753, 0.875]], "relaxed_in": "r²SCAN", "before_relaxation": {"source": "a calculated one from the Materials Project", "space_group": "C2/m", "cell": {"a": 7.493, "b": 11.022, "c": 12.179, "beta": 106.85}, "sites": [["Rb", "4g", 0, 0.1936, 0], ["Rb", "4i", 0.233, 0, 0.4683], ["Rb", "4i", 0.2869, 0, 0.8977], ["Rb", "8j", 0.1463, 0.2606, 0.3022], ["H", "4h", 0, 0.2831, 0.5], ["Si", "4i", 0.3302, 0, 0.1953], ["O", "4h", 0, 0.1947, 0.5], ["O", "4i", 0.1097, 0, 0.2005], ["O", "4i", 0.479, 0, 0.3274], ["O", "8j", 0.1294, 0.3766, 0.8749]]}}, "values": {"formation_energy_eV_per_atom": -1.973, "energy_above_hull_meV_per_atom": 0, "cohesive_energy_eV_per_atom": 4.05, "band_gap_eV": 3.36, "gap_is_direct": false, "least_direct_gap_eV": 3.41, "density_g_per_cm3": 3.9, "volume_Å3_per_atom": 19.01, "magnetic_order": "none", "dimensions_of_bonding": 3, "is_polar": false, "nearest_neighbours_Å": {"H–O": 0.96, "Si–O": 1.65, "Rb–O": 2.75}, "neighbours": {"Rb1": "6 O (2 at 2.80, 2 at 2.82 and 2 at 3.11 Å)", "Rb2": "5 O (1 at 2.75, 3 at 2.82 and 1 at 3.07 Å)", "Rb3": "5 O (1 at 2.83, 2 at 2.94 and 2 at 2.95 Å) [1 more O at 3.58 Å]", "Rb4": "6 O at 2.81 to 3.32 Å [1 more O at 3.65 Å]", "H": "1 O at 0.96 Å, facing 2 O at 3.05 Å (O–H···O 138°, beyond van der Waals contact)", "Si": "4 O (2 at 1.65 and 2 at 1.66 Å) [SiO₄ tetrahedron]", "O1": "1 H at 0.96 Å and 6 Rb (2 at 2.82, 2 at 2.97 and 2 at 3.00 Å)", "O2": "1 Si at 1.65 Å and 6 Rb at 2.83 to 3.11 Å", "O3": "1 Si at 1.65 Å and 4 Rb (1 at 2.75, 1 at 2.82 and 2 at 2.94 Å)", "O4": "1 Si at 1.66 Å and 6 Rb (5 at 2.80 to 2.95 and 1 at 3.32 Å)"}, "shortest_distances_of_other_pairs_Å": {"Rb–Si": 3.31, "Rb–Rb": 3.4}, "lowest_mixture_of_other_formulas": [{"formula": "Rb4SiO4", "space_group": "P2_1/c", "share_of_atoms": 0.75, "formation_energy_eV_per_atom": -2.149, "structure_is_from": "the Materials Project"}, {"formula": "RbOH", "space_group": "Cmc2_1", "share_of_atoms": 0.25, "formation_energy_eV_per_atom": -1.408, "structure_is_from": "the Materials Project"}], "energy_above_that_mixture_meV_per_atom": -9}, "notes_on_the_results": {"notes": ["The formation energy is relative to bcc Rb, H₂ molecules, diamond Si and O₂ molecules.", "The relaxed crystal is itself among the listed phases, one from the Materials Project, and the Materials Project or the COD lists a sample in its space group.", "No moments survive from a start with parallel spins.", "The band gap is indirect, from the zone-boundary point k = (0, 1, 0) to Γ. The least direct gap lies at Γ. Here k is in the reciprocal axes of the conventional cell."]}, "run_times": {"relaxation_and_ground_state": ["The learned potential PET-MAD, first guess at the structure, which DFT may not use (24 atoms): 14 s on 4 vCPUs (AMD EPYC).", "r²SCAN single point, 2 runs (24 atoms): 9 s (24 k-points, spin-polarised) and 10 s (96 k-points) on 16 vCPUs (AMD EPYC).", "r²SCAN relaxation (24 atoms, 24 k-points, 5 steps): 10 s on 16 vCPUs (AMD EPYC).", "r²SCAN single point with band energies, 2 runs (24 atoms, 24 k-points): 10 s (bands at 42 k-points) and 14 s (bands at 76 k-points) on 16 vCPUs (AMD EPYC).", "Together these used 15 vCPU-minutes."]}}